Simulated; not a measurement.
{"formula": "Pd4CuAg4", "space_group": "I4/mmm", "property": "electric field gradients and quadrupole couplings", "method": {"name": "r²SCAN", "program": "our DFT code", "known_error": "In our tests on 74 crystals, 83 quadrupole couplings of various elements lay typically 10% from the measured ones, and within 25% four times in five, though small ones can be far off."}, "notes": ["The gradients are for atoms at rest. Vzz is the tensor's principal value of largest size. A coupling is the size of eQVzz/h, for the isotope's tabulated quadrupole moment Q (Stone, IAEA, INDC(NDS)-0833, 2021).", "The gradient at Pd is what is left of large parts that cancel. In our repeats of gradients over 0.3 × 10²¹ V/m² that passed our other checks, our DFT code's and VASP's sizes differed by over a quarter at 3 of 36 sites of Pd and 12 of 55 of Pt."], "caution": "Some of these results are doubtful; see the notes after them.", "structure": {"cell": {"a": 8.352, "c": 4.009}, "sites": [["Pd", "8i", 0.3325, 0, 0], ["Cu", "2a", 0, 0, 0], ["Ag", "8h", 0.3352, 0.3352, 0]], "relaxed_in": "r²SCAN", "starting_structure": "a calculated one from the Alexandria database"}, "values": {"sites": {"Pd": {"Vzz_1e21_V_per_m2": 1.49, "asymmetry": 0.48, "isotope": "105Pd", "quadrupole_coupling_size_MHz": 23.8, "highest_NQR_line_MHz": 6.85}, "Cu": {"Vzz_1e21_V_per_m2": 1.43, "asymmetry": 0.0, "Vzz_axis": "along c", "isotope": "63Cu", "quadrupole_coupling_size_MHz": 7.63, "highest_NQR_line_MHz": 3.82}, "Ag": {"Vzz_1e21_V_per_m2": 2.22, "asymmetry": 0.93}}}, "ground_state": {"method": "r²SCAN", "program": "our DFT code", "energy_above_hull_meV_per_atom": 42, "magnetic_order": "none"}, "notes_on_the_results": {"notes": ["By Löwdin's projections, Cu's d orbitals hold 9.83 electrons, and dxy + dx²−y² − (dxz + dyz)/2 − dz² is 0.00, with z along the axis of Vzz. These counts move charge from anions to cations, so they compare only between sites with like neighbours, and to about 0.03 electron. A positive imbalance makes Vzz more positive, but uneven p orbitals, which aren't counted, often outweigh it.", "At Pd and Ag, a coarser mesh of k-points may change the gradient by up to a quarter, or by 0.04 × 10²¹ V/m² where it is small.", "Where the asymmetry is near 1, Vzz's sign and axis say little."]}, "run_times": {"this_property": ["Our DFT code, r²SCAN single point with electric field gradients (9 atoms, 2,880 k-points): 21 s on 16 vCPUs (AMD EPYC).", "Our DFT code, r²SCAN single point with electric field gradients (9 atoms, 1,440 k-points): 45 s on 4 vCPUs (AMD EPYC).", "Our DFT code, r²SCAN single point (9 atoms, 648 k-points): 36 s on 4 vCPUs (Intel Xeon).", "Together these used 11 vCPU-minutes."]}}